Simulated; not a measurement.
{"formula": "Hf2CoIrSb2", "space_group": "Pm", "property": "band gap", "method": {"name": "HSE06, without phonons or spin–orbit coupling, but for the values that name the coupling", "program": "dft", "known_error": "In our tests on eight compounds of Cr, Fe, Co or Ni without moments, HSE06's gap was always wider than the measured one, by 0.5 to 2.3 eV, about as much as it lay above plain r²SCAN's."}, "notes": ["In our tests on eight semiconductors of Ru or Ir, HSE06's gaps were 0.3 eV wider than measured on average, and r²SCAN's were the nearer in six.", "The change that spin–orbit coupling makes to the gap is from HSE06 made self-consistent with it.", "HSE06's band edges weren't searched for again with the coupling, so its gap with that may really be narrower.", "Coordinates of k are in the reciprocal axes of the conventional cell.", "The remaining notes are on the crystal's structure and ground state.", "r²SCAN puts the magnetic metals Cr, Fe and Co too low in energy beside many of their compounds, so one that has been made can seem unstable, most of all where that element is among its competing phases."], "caution": "The crystal's structure or ground state is in some doubt; see the notes after the results.", "values": {"band_gap_eV": 1.31, "gap_type": "indirect", "valence_top_at": "Γ", "conduction_bottom_at": "zone-boundary point k = (0.5, 0.5, −0.5)", "least_direct_gap_eV": 1.49, "least_direct_gap_at": "Γ", "band_gap_with_spin_orbit_eV": 1.21, "least_direct_gap_with_spin_orbit_eV": 1.39}, "structure": {"cell": {"a": 7.57, "b": 4.362, "c": 14.467, "beta": 99.87}, "sites": [["Hf", "1a", 0, 0, 0], ["Hf", "1a", 0.2432, 0, 0.751], ["Hf", "1a", 0.4921, 0, 0.5025], ["Hf", "1a", 0.7464, 0, 0.2433], ["Hf", "1b", 0.0041, 0.5, 0.5034], ["Hf", "1b", 0.2451, 0.5, 0.2434], ["Hf", "1b", 0.5001, 0.5, 0.0033], ["Hf", "1b", 0.7569, 0.5, 0.755], ["Co", "1a", 0.1851, 0, 0.565], ["Co", "1a", 0.6869, 0, 0.061], ["Co", "1a", 0.9389, 0, 0.8158], ["Co", "1b", 0.1853, 0.5, 0.0604], ["Ir", "1a", 0.4335, 0, 0.31], ["Ir", "1b", 0.4369, 0.5, 0.8148], ["Ir", "1b", 0.6867, 0.5, 0.5655], ["Ir", "1b", 0.9354, 0.5, 0.3107], ["Sb", "1a", 0.1236, 0, 0.3802], ["Sb", "1a", 0.3707, 0, 0.1182], ["Sb", "1a", 0.6342, 0, 0.8793], ["Sb", "1a", 0.8827, 0, 0.6305], ["Sb", "1b", 0.1183, 0.5, 0.8784], ["Sb", "1b", 0.3649, 0.5, 0.6249], ["Sb", "1b", 0.6232, 0.5, 0.3754], ["Sb", "1b", 0.8724, 0.5, 0.1182]], "relaxed_in": "r²SCAN", "starting_structure": "a calculated one from the Open Quantum Materials Database"}, "ground_state": {"method": "r²SCAN", "program": "dft", "energy_above_hull_meV_per_atom": 19, "band_gap_eV": 1.06, "band_gap_with_spin_orbit_eV": 0.96, "magnetic_order": "none"}, "notes_on_the_results": {"notes": ["The remaining notes are on the crystal's structure and ground state.", "The ground state's band edges weren't searched for again with spin–orbit coupling, so its gap with that may be too wide."]}, "run_times": {"this_property": ["HSE06 single point with band energies (24 atoms, 36 k-points, bands at 5 k-points): 69 s on 32 vCPUs (AMD EPYC).", "HSE06 single point with band energies (24 atoms, 8 k-points, bands at 1 k-point): 54 s on 16 vCPUs (Intel Xeon).", "HSE06+SOC single point with band energies (24 atoms, 8 k-points, bands at 1 k-point): 4.1 min on 32 vCPUs (Intel Xeon).", "Together these used 3.0 vCPU-hours."]}}